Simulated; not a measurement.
{"formula": "Ba8In2P", "space_group": "C2/m", "property": "magnetic ground state among collinear orders", "method": {"name": "r²SCAN", "program": "dft", "known_error": "On metals with no moment on V to Ni or in an f shell in our tests, it told rightly whether a magnet has a net moment or is an antiferromagnet in 4 of 7, gave moments to 7 of 18 that have no magnetic order, and made weak magnets' moments several times too large. Its competing phases and elements may have used any of our builds. Put on one zero, their energies agreed within 0.13 meV per atom in nine of ten, but about one magnetic run in fifty ended in another state."}, "notes": ["The moments are spins alone, and a site's is that within a sphere whose radius is about 0.4 of its atom's shortest bond.", "A label such as Ba1 counts that element's sites, in the structure's order."], "caution": "Some of these results are doubtful; see the notes after them.", "values": {"magnetic_order": "antiferromagnetic", "kind_of_order_is_decided_in_this_method": true, "net_moment_μB_per_formula_unit": 0.0, "site_moments_μB": {"Ba1": [0.08, -0.08], "In": [0.16, -0.16]}, "list_of_orders": [{"order": "the ground state's order (spins opposed in all of the In–In pairs at 4.60 Å and half at 6.12 Å)", "energy_meV_per_magnetic_atom": -40}, {"order": "parallel spins (0.1 μB on In)", "energy_meV_per_magnetic_atom": 0}, {"order": "parallel spins (0.1 μB on In) with another filling of the orbitals", "energy_meV_per_magnetic_atom": 6.8}, {"order": "parallel spins (no moment on In)", "energy_meV_per_magnetic_atom": 25}]}, "structure": {"cell": {"a": 28.531, "b": 4.575, "c": 9.074, "beta": 86.08}, "sites": [["Ba", "4i", 0.1279, 0, 0.4667], ["Ba", "4i", 0.1118, 0, -0.0501], ["Ba", "4i", 0.2609, 0, 0.2246], ["Ba", "4i", 0.4897, 0, 0.7637], ["In", "4i", 0.3354, 0, 0.816], ["P", "2a", 0, 0, 0]], "relaxed_in": "r²SCAN", "starting_structure": "a calculated one from the Alexandria database"}, "ground_state": {"method": "r²SCAN", "program": "dft", "energy_above_hull_meV_per_atom": 53}, "notes_on_the_results": {"notes": ["By their coarse meshes of k-points, the list's energies can be several meV off.", "The crystal's relaxation moved far from the starting structure.", "Spins are opposed in half of the Ba1–In pairs at 3.54 Å and in all of the Ba1–Ba1 pairs at 4.58 Å. The spins form (1 1 −2) layers 1.6 Å apart, two up and two down. DFT often gives a metal weak moments that the real one lacks, so this one's may not be real.", "This is the lowest state found from 13 collinear starts. The list's distances and energies, per magnetic atom, are from rougher runs with fewer k-points, on the structure to which parallel spins first relaxed. With the two compared states relaxed and with the full k-points, this state lies 33 meV per magnetic atom below parallel spins. The list leaves out the state without moments, which lies at +87. The atoms that count as magnetic here are 1/4 of the Ba and all of the In.", "In its magnetic order, a distortion shifts atoms by up to 0.05 Å, which is averaged out in the structure that is given."]}}